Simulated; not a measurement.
{"formula": "V2Si", "space_group": "Pnma", "property": "relaxed structure and formation energy", "method": {"name": "r²SCAN", "program": "dft", "known_error": "On magnetic metals in our tests, it missed measured formation enthalpies by 0.08 eV per atom and volumes by 2% on average. Its competing phases and elements may have used one too. Put on one zero, their energies agreed within 0.13 meV per atom in nine of ten, but about one magnetic run in fifty ended in another state."}, "notes": ["A learned potential took the relaxation's first steps, and DFT finished it. No distortion of lower symmetry was looked for, except any that an order of spins or orbitals brings, so the crystal may be unstable against one.", "The hull is built from a list of measured and predicted phases of these elements, in the same method. Most of those were relaxed by a learned potential and then loosely by DFT, which in a few left the potential's cell as it was.", "In our tests the cohesive energies of 22 transition metals missed by 0.4 eV per atom on average, and a compound carries its elements' errors in proportion.", "The states at the Fermi level are averaged over about 0.1 eV.", "A label such as V1 counts that element's sites, in the structure's order.", "The formation energy is relative to bcc V and diamond Si."], "caution": "Some of these results are doubtful; see the notes after them.", "structure": {"cell": {"a": 6.313, "b": 3.231, "c": 7.825}, "sites": [["V", "4c", 0.0537, 0.25, 0.1751], ["V", "4c", 0.1315, 0.25, 0.5657], ["Si", "4c", 0.2409, 0.25, 0.864]], "relaxed_in": "r²SCAN", "before_relaxation": {"source": "a calculated one from the Alexandria database", "space_group": "Pnma", "cell": {"a": 6.367, "b": 3.215, "c": 7.841}, "sites": [["V", "4c", 0.0529, 0.25, 0.1695], ["V", "4c", 0.1303, 0.25, 0.5645], ["Si", "4c", 0.242, 0.25, 0.8611]]}}, "values": {"formation_energy_eV_per_atom": -0.544, "energy_above_hull_meV_per_atom": 40, "cohesive_energy_eV_per_atom": 5.21, "band_gap_eV": 0.0, "states_at_fermi_level_per_eV_per_atom": 0.25, "unenhanced_sommerfeld_coefficient_mJ_per_K2_per_mol_of_atoms": 0.59, "density_g_per_cm3": 5.41, "volume_Å3_per_atom": 13.3, "magnetic_order": "antiferromagnetic", "kind_of_order_is_decided_in_this_method": true, "net_moment_μB_per_formula_unit": 0.0, "dimensions_of_bonding": 3, "is_polar": false, "nearest_neighbours_Å": {"V–Si": 2.4}, "neighbours": {"V1": "5 Si (2 at 2.48, 2 at 2.54 and 1 at 2.71 Å) and 10 V at 2.70 to 3.26 Å", "V2": "4 Si (2 at 2.40, 1 at 2.43 and 1 at 2.53 Å) and 10 V at 2.53 to 3.26 Å", "Si": "9 V at 2.40 to 2.71 Å"}, "shortest_distances_of_other_pairs_Å": {"Si–Si": 3.23}, "lowest_mixture_of_other_formulas": [{"formula": "V5Si3", "space_group": "I4/mcm", "share_of_atoms": 0.667, "formation_energy_eV_per_atom": -0.622, "structure_is_from": "the Materials Project"}, {"formula": "V3Si", "space_group": "Pm-3n", "share_of_atoms": 0.333, "formation_energy_eV_per_atom": -0.509, "structure_is_from": "the Materials Project"}], "energy_above_that_mixture_meV_per_atom": 40}, "measured": ["Measured on V2Si (phase not stated): density 5.48 g/cm³ (288 to 298 K)."], "notes_on_the_results": {"notes": ["Another structure of this formula, one built by analogy with a form of Ta₂Si, in space group I4/mcm, lies 72 meV per atom above the crystal.", "DFT often gives a metal weak moments that the real one lacks, so this one's may not be real.", "It has no gap, as the valence and conduction bands overlap, by at least 0.38 eV."]}, "run_times": {"relaxation_and_ground_state": ["The learned potential PET-OMat, first guess at the structure, which DFT may not use (12 atoms): 9 s on 4 vCPUs (AMD EPYC).", "r²SCAN single point, 12 runs (12 atoms): from 8 s (240 k-points, light settings) to 35 s (192 k-points, spin-polarised, light settings) on 4 vCPUs, summing to 4.2 min.", "r²SCAN single point, 17 runs: from 5 s (12 atoms, 192 k-points, spin-polarised, light settings) to 32 s (12 atoms, 600 k-points, spin-polarised) on 16 vCPUs (AMD EPYC), summing to 3.2 min.", "r²SCAN relaxation, 3 runs (12 atoms, 240 k-points): from 8 s (6 steps) to 41 s (spin-polarised, 8 steps) on 16 vCPUs (AMD EPYC), summing to 59 s.", "r²SCAN single point, 28 runs (12 atoms, 192 k-points, spin-polarised, light settings): 29 s to 2.6 min each on 16 vCPUs (AMD EPYC), summing to 42 min.", "r²SCAN single point, 2 runs (12 atoms, 192 k-points, spin-polarised, light settings): 69 s to 2.2 min each on 4 vCPUs (AMD EPYC).", "r²SCAN single point with band energies, 5 runs (12 atoms, 600 k-points, spin-polarised): from 26 s (bands at 7 k-points) to 55 s (bands at 254 k-points) on 16 vCPUs (AMD EPYC), summing to 3.6 min.", "Together these used 14 vCPU-hours."]}}